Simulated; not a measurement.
{"material": "amorphous SiO₂/largely crystalline HfO₂ with an oxide layer of 75% Mo and 25% V", "family": "dipole layers between amorphous silica and largely crystalline hafnia", "design": {"dopant": "V", "codopant": "Mo", "share": 75}, "added_cations_1e14_per_cm2": {"Mo": 5.44, "V": 1.81}, "method": "Learned potentials made this structure. NEP89 quenched the two films, and PET-MAD relaxed them, and then, with every mass set to 25 u, melted the middle of the stack at 5000 K, held it at 3200 K for 4.5 ps, cooled it to 1400 K in 9 ps and then to 100 K, and relaxed it. r²SCAN at 500 eV (PAW, Γ point, dipole correction) then relaxed it for up to 12 steps, towards 0.12 eV/Å. Atoms tagged 0 stayed where the potentials put them, and those tagged 2 moved as one body. The undoped stacks' and crystalline oxides' values were calculated beforehand in the DFT code, with the same PAW files. A threshold shift is the vacuum step of a blank, which is the same stack with a layer of HfO₂, less this stack's.", "check_against_measurements": "This method missed its check: for six elements, differences between mean shifts were 0.32 V off, where 0.25 was allowed and predicting no change gives 0.44. That supports a large change's direction, and not its size. The other quantities are unchecked. No measured shift was compared for Mo. No measured shift was compared for V.", "limits": "There is no silicon channel, gate metal or fixed charge, and the layer was put at the interface by hand. The potentials have no explicit long-range electrostatics. PET-MAD's energies favour large dipoles more than r²SCAN's do, so it probably exaggerates differences between layers. The slab's free faces can set its gap. The melt's height is fixed by an assumed volume for each oxide, which the added thickness mostly repeats.", "note": "This is one small glass. Its step scatters from glass to glass by 0.6 to 1.2 V, depending on the layer, so only the mean of many is a prediction. A state's shares are as the DFT code divides it among the atoms, and another division would give other shares.", "zero_of_the_shifts": "The blank only adds HfO₂ to HfO₂, which should shift nothing, yet its vacuum step lies 0.26 ± 0.05 V from that of the stack with no layer, for an unknown cause. So the zero of these shifts is unsure by about that much, and those from the blank were mostly more negative than the measured ones. This layer's mean shift is negative from the blank and positive from the stack with no layer, so the calculation doesn't show which way it moves a threshold.", "threshold_shift_of_all_cells_V": {"mean": -0.216, "standard_error": 0.086, "cells": 121, "mean_from_the_stack_with_no_layer": 0.033}, "r2SCAN": {"vacuum_step_hafnia_less_silica_eV": -0.436, "slab_gap_eV": 1.499, "highest_filled_state_shares": {"O": 0.95, "Si": 0.0, "Hf": 0.05, "Mo": 0.0, "V": 0.0}, "lowest_empty_state_shares": {"O": 0.3, "Si": 0.01, "Hf": 0.0, "Mo": 0.43, "V": 0.26}, "threshold_shift_V": -1.386, "largest_force_left_eV_per_angstrom": 0.092, "dopants": {"Mo": {"effective_coordination_number": 4.25, "oxygen_bond_angstrom": 1.81, "share_of_its_oxygens_on_Si": 0.12, "share_of_its_oxygens_on_Hf": 0.29}, "V": {"effective_coordination_number": 3.65, "oxygen_bond_angstrom": 1.713, "share_of_its_oxygens_on_Si": 0.11, "share_of_its_oxygens_on_Hf": 0.0}}, "Si_O_Si_bridges": 46, "oxygens_on_one_Si": 4, "O_O_bonds": 0}, "structure_from_the_learned_potentials": {"cell_angstrom": [10.5, 10.5, 31.0], "elements": "O O Si O O O O O O Si Si Si Si O O Si O Si O O O Si Si O O Si O O Si O O O O Si O Si Si O O Si O O O O O O O O Si O O O Si O O O O Si Si Si Si O Si Si O O O O O Si O O Hf O O Hf O Hf Hf O O O Hf Hf O O Hf O Hf O Hf O O O Hf O Hf O O O O O Hf O O O O O O O O O O O O O O O O Hf O O Hf Hf O O O Hf O O Hf Hf O O O Hf O O Hf Hf O Hf Hf Hf O Mo O O Mo Mo O O O O O O O V O O O O O Mo O O V O O O O O Mo Mo O", "tags": "1100100101001000111011101110101010011110011010010110010101100001001110102121212121212111222222121111122122221112111121111112112222112222122121221111111111111111111111111111111", "positions_angstrom": [[4.092, 1.199, 12.83], [4.517, 8.307, 10.134], [0.344, 5.976, 6.385], [9.718, 9.804, 5.573], [2.855, 2.389, 9.212], [4.152, 6.838, 8.071], [7.251, 0.693, 5.457], [9.294, 4.452, 10.712], [0.529, 8.757, 7.692], [7.658, 0.552, 11.261], [0.458, 9.596, 9.064], [3.5, 6.407, 6.644], [5.237, 4.896, 11.68], [6.832, 5.11, 6.935], [0.654, 3.058, 8.116], [5.507, 4.121, 6.803], [6.948, 10.479, 9.918], [9.195, 8.536, 11.296], [7.759, 5.829, 9.174], [6.113, 8.684, 8.077], [0.665, 2.509, 10.66], [4.268, 3.15, 9.56], [8.129, 5.597, 10.714], [4.323, 5.068, 6.188], [0.083, 8.364, 12.12], [1.563, 8.764, 11.643], [1.061, 7.43, 15.986], [5.189, 3.599, 8.311], [1.25, 2.08, 9.21], [5.562, 2.706, 5.931], [6.83, 4.954, 11.402], [8.28, 10.356, 7.661], [6.636, 1.244, 12.319], [6.818, 10.139, 8.344], [4.544, 0.043, 5.541], [3.547, 10.232, 13.168], [0.067, 3.896, 14.07], [4.912, 0.915, 16.365], [9.59, 9.093, 9.813], [5.759, 1.071, 6.094], [3.595, 9.379, 7.692], [4.873, 6.411, 12.137], [5.058, 2.097, 10.503], [9.48, 6.137, 7.314], [8.802, 0.355, 15.78], [8.721, 3.647, 7.665], [3.735, 7.748, 5.682], [1.639, 9.196, 10.08], [0.486, 8.895, 6.058], [8.715, 1.747, 10.9], [8.507, 7.061, 11.314], [1.92, 6.02, 6.862], [4.563, 8.34, 8.496], [2.092, 10.036, 12.486], [1.916, 9.595, 5.613], [4.206, 4.525, 10.461], [0.292, 7.362, 5.488], [4.179, 7.788, 11.646], [5.248, 2.053, 12.115], [8.717, 0.44, 6.189], [3.476, 9.358, 6.063], [0.119, 4.393, 5.906], [10.071, 3.192, 6.9], [9.721, 2.971, 11.244], [9.642, 1.796, 6.188], [0.574, 0.648, 8.688], [2.58, 7.525, 11.803], [4.527, 9.03, 12.663], [5.135, 3.591, 12.685], [8.234, 5.179, 7.802], [8.308, 9.724, 11.957], [5.866, 0.78, 7.691], [6.601, 5.783, 24.016], [1.59, 4.555, 16.473], [4.852, 6.896, 23.725], [6.594, 6.772, 20.233], [6.6, 4.41, 25.488], [4.853, 4.11, 21.403], [1.354, 3.119, 25.116], [8.28, 7.909, 19.828], [3.103, 4.41, 25.487], [4.854, 0.262, 20.007], [8.352, 8.369, 25.112], [3.021, 1.49, 20.176], [1.355, 9.624, 23.529], [3.246, 1.516, 18.02], [8.346, 4.095, 21.425], [1.338, 2.733, 19.889], [3.101, 5.783, 24.013], [3.102, 9.66, 25.488], [10.102, 0.536, 24.012], [10.102, 4.412, 25.489], [3.102, 1.969, 25.543], [6.602, 7.219, 25.541], [1.353, 9.416, 21.402], [1.354, 4.374, 23.532], [9.971, 6.651, 20.075], [10.047, 5.501, 21.834], [4.859, 5.443, 19.913], [6.526, 2.968, 21.673], [4.884, 2.688, 19.592], [8.35, 4.374, 23.533], [8.352, 3.119, 25.116], [10.198, 8.194, 21.432], [10.102, 1.971, 25.54], [3.101, 7.219, 25.538], [4.852, 1.648, 23.725], [10.102, 7.222, 25.54], [5.485, 3.643, 16.974], [10.364, 6.79, 17.966], [10.114, 2.991, 21.682], [8.35, 9.624, 23.528], [6.603, 8.2, 21.683], [10.145, 0.241, 21.876], [8.378, 0.205, 20.015], [3.06, 0.252, 21.871], [8.352, 6.899, 23.724], [3.153, 5.506, 21.866], [6.594, 5.517, 21.866], [6.702, 1.44, 20.315], [4.913, 7.932, 19.835], [8.332, 2.691, 19.972], [10.093, 1.563, 20.186], [6.602, 0.533, 24.015], [6.621, 0.194, 21.915], [3.164, 2.98, 21.572], [10.101, 9.662, 25.482], [1.353, 8.369, 25.112], [4.852, 9.621, 23.531], [1.354, 1.651, 23.725], [8.385, 9.298, 21.393], [1.35, 4.128, 21.392], [4.853, 4.372, 23.53], [6.603, 1.969, 25.541], [6.603, 9.66, 25.487], [4.852, 8.367, 25.114], [1.365, 5.602, 20.003], [8.352, 1.65, 23.724], [3.102, 0.534, 24.016], [3.188, 6.701, 20.151], [1.352, 6.899, 23.723], [4.851, 9.332, 21.389], [10.101, 5.784, 24.016], [4.853, 3.118, 25.114], [8.838, 7.635, 15.627], [5.182, 2.052, 17.696], [10.361, 2.852, 15.281], [3.237, 10.235, 14.76], [9.917, 6.456, 16.075], [2.79, 0.652, 16.304], [8.304, 5.435, 19.9], [1.115, 0.866, 16.205], [3.078, 2.491, 15.551], [3.919, 5.384, 15.409], [10.46, 9.459, 17.627], [6.711, 1.375, 18.191], [1.501, 8.086, 19.498], [7.13, 4.638, 16.468], [9.835, 3.204, 12.835], [8.723, 5.219, 16.928], [9.84, 1.724, 18.049], [7.806, 2.912, 16.254], [3.239, 6.754, 17.906], [1.211, 8.365, 17.674], [1.666, 4.118, 13.823], [6.154, 6.068, 17.432], [2.614, 4.122, 15.328], [3.044, 8.213, 21.528], [10.009, 5.364, 14.535], [6.886, 5.129, 14.998], [2.637, 9.472, 17.236], [4.768, 8.009, 15.926], [4.546, 6.545, 16.7], [9.271, 1.842, 16.396], [1.347, 0.243, 19.908]]}, "structure_after_r2SCAN": {"cell_angstrom": [10.5, 10.5, 31.0], "elements": "O O Si O O O O O O Si Si Si Si O O Si O Si O O O Si Si O O Si O O Si O O O O Si O Si Si O O Si O O O O O O O O Si O O O Si O O O O Si Si Si Si O Si Si O O O O O Si O O Hf O O Hf O Hf Hf O O O Hf Hf O O Hf O Hf O Hf O O O Hf O Hf O O O O O Hf O O O O O O O O O O O O O O O O Hf O O Hf Hf O O O Hf O O Hf Hf O O O Hf O O Hf Hf O Hf Hf Hf O Mo O O Mo Mo O O O O O O O V O O O O O Mo O O V O O O O O Mo Mo O", "tags": "1100100101001000111011101110101010011110011010010110010101100001001110102121212121212111222222121111122122221112111121111112112222112222122121221111111111111111111111111111111", "positions_angstrom": [[4.167, 1.1, 12.977], [4.527, 8.291, 10.126], [0.344, 5.976, 6.385], [9.718, 9.804, 5.573], [2.872, 2.363, 9.143], [4.152, 6.838, 8.071], [7.251, 0.693, 5.457], [9.312, 4.35, 10.977], [0.529, 8.757, 7.692], [7.686, 0.505, 11.273], [0.458, 9.596, 9.064], [3.5, 6.407, 6.644], [5.23, 4.834, 11.688], [6.832, 5.11, 6.935], [0.654, 3.058, 8.116], [5.507, 4.121, 6.803], [6.969, 10.488, 9.912], [9.218, 8.485, 11.302], [7.853, 5.704, 9.245], [6.113, 8.684, 8.077], [0.73, 2.491, 10.649], [4.274, 3.1, 9.556], [8.176, 5.504, 10.802], [4.323, 5.068, 6.188], [0.106, 8.38, 12.13], [1.589, 8.779, 11.668], [1.453, 6.606, 16.388], [5.189, 3.599, 8.311], [1.268, 2.069, 9.189], [5.562, 2.706, 5.931], [6.823, 4.917, 11.43], [8.28, 10.356, 7.661], [6.655, 1.215, 12.302], [6.818, 10.139, 8.344], [4.544, 0.043, 5.541], [3.632, 10.112, 13.267], [0.392, 3.172, 14.323], [5.184, 0.09, 16.635], [9.603, 9.051, 9.814], [5.759, 1.071, 6.094], [3.595, 9.379, 7.692], [4.849, 6.349, 12.118], [4.985, 2.019, 10.537], [9.48, 6.137, 7.314], [9.302, -0.545, 16.238], [8.721, 3.647, 7.665], [3.735, 7.748, 5.682], [1.636, 9.262, 10.116], [0.486, 8.895, 6.058], [8.806, 1.654, 10.974], [8.565, 6.994, 11.336], [1.92, 6.02, 6.862], [4.563, 8.34, 8.496], [2.16, 9.977, 12.592], [1.916, 9.595, 5.613], [4.209, 4.464, 10.464], [0.292, 7.362, 5.488], [4.188, 7.739, 11.625], [5.237, 1.981, 12.148], [8.717, 0.44, 6.189], [3.476, 9.358, 6.063], [0.119, 4.393, 5.906], [10.071, 3.192, 6.9], [9.826, 2.853, 11.377], [9.642, 1.796, 6.188], [0.574, 0.648, 8.688], [2.585, 7.514, 11.767], [4.589, 8.954, 12.642], [5.131, 3.527, 12.687], [8.234, 5.179, 7.802], [8.288, 9.648, 11.952], [5.866, 0.78, 7.691], [7.041, 4.619, 24.432], [1.811, 3.849, 16.786], [5.292, 5.733, 24.141], [7.019, 5.66, 20.649], [7.04, 3.246, 25.904], [5.289, 3.001, 21.829], [1.794, 1.956, 25.532], [8.702, 6.787, 20.236], [3.543, 3.247, 25.902], [5.274, -0.812, 20.428], [8.792, 7.206, 25.528], [3.457, 0.406, 20.596], [1.795, 8.461, 23.945], [3.648, 0.525, 18.407], [8.764, 2.953, 21.84], [1.783, 1.683, 20.303], [3.541, 4.619, 24.429], [3.542, 8.496, 25.904], [10.542, -0.627, 24.428], [10.542, 3.249, 25.904], [3.542, 0.806, 25.958], [7.042, 6.056, 25.956], [1.818, 8.319, 21.828], [1.794, 3.21, 23.948], [10.356, 5.51, 20.462], [10.475, 4.364, 22.231], [5.287, 4.347, 20.332], [6.938, 1.816, 22.05], [5.298, 1.632, 19.955], [8.79, 3.211, 23.949], [8.792, 1.955, 25.531], [10.689, 7.071, 21.735], [10.542, 0.807, 25.956], [3.541, 6.055, 25.954], [5.292, 0.484, 24.141], [10.542, 6.058, 25.956], [5.99, 2.692, 17.47], [10.894, 5.925, 18.428], [10.548, 1.865, 22.091], [8.79, 8.46, 23.944], [7.051, 7.072, 22.103], [10.572, -0.905, 22.281], [8.822, -0.914, 20.398], [3.509, -0.871, 22.28], [8.792, 5.735, 24.14], [3.58, 4.376, 22.269], [7.03, 4.37, 22.276], [7.141, 0.299, 20.686], [5.359, 6.855, 20.259], [8.756, 1.57, 20.367], [10.54, 0.47, 20.601], [7.042, -0.63, 24.431], [7.072, -0.94, 22.297], [3.609, 1.859, 21.995], [10.541, 8.499, 25.897], [1.793, 7.206, 25.528], [5.292, 8.457, 23.947], [1.794, 0.487, 24.141], [8.838, 8.179, 21.791], [1.784, 3.054, 21.796], [5.293, 3.208, 23.946], [7.043, 0.806, 25.957], [7.043, 8.497, 25.903], [5.293, 7.203, 25.53], [1.798, 4.587, 20.413], [8.792, 0.486, 24.14], [3.542, -0.63, 24.432], [3.641, 5.618, 20.572], [1.792, 5.736, 24.139], [5.297, 8.227, 21.81], [10.541, 4.621, 24.432], [5.293, 1.954, 25.53], [9.222, 6.762, 16.193], [5.587, 1.084, 18.096], [10.579, 1.973, 15.344], [3.44, 9.868, 14.863], [10.352, 5.585, 16.51], [3.165, -0.205, 16.653], [8.719, 4.294, 20.301], [1.481, 0.161, 16.626], [3.392, 1.822, 16.079], [4.346, 4.512, 15.829], [10.958, 8.589, 18.181], [7.043, 0.251, 18.529], [2.19, 7.169, 19.834], [7.669, 3.655, 17.002], [10.125, 2.872, 12.952], [9.263, 4.324, 17.424], [10.344, 0.804, 18.463], [8.371, 1.98, 16.883], [3.748, 5.756, 18.305], [1.662, 7.447, 18.106], [2.013, 3.333, 14.166], [6.677, 5.087, 17.931], [2.917, 3.377, 15.71], [3.495, 7.085, 21.983], [10.372, 4.615, 14.92], [7.388, 4.083, 15.518], [3.04, 8.597, 17.356], [5.314, 7.068, 16.427], [5.074, 5.575, 17.143], [9.881, 0.928, 16.777], [1.791, -0.81, 20.348]]}, "run_times": ["melt and quench of 2 cells with the learned potential PET-MAD, 64 runs (175 atoms): 3,344 to 6,126 s each on 4 vCPUs (AMD EPYC, Intel Xeon).", "r²SCAN relaxation, 128 runs (175 atoms): 108 to 1,922 s each on 16 vCPUs (AMD EPYC, Intel Xeon).", "HSE06 single point, 3 runs (175 atoms): 608 to 1,364 s each on 16 vCPUs (AMD EPYC, Intel Xeon)."]}